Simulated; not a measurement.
{"formula": "Ba3WO6", "space_group": "C2/m", "property": "Seebeck coefficient against doping and temperature", "of": {"carriers": "electrons"}, "method": {"name": "Boltzmann equation at a constant relaxation time, on HSE06's bands with spin–orbit coupling, as our own script fitted them to its levels and r²SCAN's", "program": "The DFT code and BoltzTraP2 26.3.1", "known_error": "In our only tests with gaps over 1 eV in r²SCAN, on three oxides and TiCoSb, whose gaps reach 2.2 eV, it fell short of all 14 measured coefficients, typically by a third."}, "notes": ["BoltzTraP2 interpolated the bands from 190 k-points that symmetry leaves distinct, and misses further points near the edges by about 1 meV.", "Each mass is that of one parabolic band with as many electrons and the same conductivity or Seebeck coefficient.", "The values without an axis are for grains of all orientations side by side. In so low a symmetry the axes are the conductivity's principal ones, which are found anew at each doping and temperature.", "While one sign of carrier conducts, the coefficient depends on how the relaxation time changes with energy, and not on its length. The second set of values has scattering in proportion to the density of states, which in doped crystals missed measurements by more, nearly always falling short, and sometimes had the wrong sign.", "Doping only moves the Fermi level in the static crystal's bands, which is crude at 10²¹ per cm³. Phonon drag and polarons are left out, and whether the crystal can be so doped or so heated isn't calculated.", "The remaining notes are on the crystal's structure and ground state.", "In a wide-gap oxide of Ti, V, Nb, Ta, Mo or W, the gap in r²SCAN is typically 0 to 15% below the measured edge of absorption, by our tests."], "structure": {"cell": {"a": 10.536, "b": 6.11, "c": 6.317, "beta": 123.55}, "sites": [["Ba", "2a", 0, 0, 0], ["Ba", "4i", 0.2435, 0, 0.7283], ["W", "2d", 0, 0.5, 0.5], ["O", "4i", 0.2951, 0, 0.1988], ["O", "8j", 0.0583, 0.2774, 0.3519]], "relaxed_in": "r²SCAN", "starting_structure": "a calculated one from the Alexandria database"}, "values": {"net_doping_per_cm3": [1e+18, 1e+19, 1e+20, 1e+21], "seebeck_coefficient_microvolt_per_K": {"300 K": [-472, -278, -117, -57], "600 K": [-594, -398, -220, -101], "900 K": [-675, -478, -288, -131]}, "seebeck_coefficient_with_scattering_by_density_of_states_microvolt_per_K": {"300 K": [-416, -224, -64, -14], "600 K": [-506, -309, -126, -24], "900 K": [-569, -372, -182, -42]}, "seebeck_coefficient_by_axis_microvolt_per_K": {"best conducting": {"300 K": [-472, -278, -115, -54], "600 K": [-589, -393, -213, -96], "900 K": [-667, -470, -280, -125]}, "second": {"300 K": [-472, -277, -115, -55], "600 K": [-590, -394, -215, -98], "900 K": [-669, -472, -283, -128]}, "third": {"300 K": [-473, -279, -125, -65], "600 K": [-619, -423, -248, -114], "900 K": [-704, -506, -316, -145]}}, "conductivity_over_relaxation_time_1e18_per_ohm_m_s": {"300 K": [0.036, 0.36, 3.4, 30], "600 K": [0.033, 0.33, 3.2, 27], "900 K": [0.03, 0.3, 2.9, 24]}, "conductivity_over_relaxation_time_by_axis_1e18_per_ohm_m_s": {"best conducting": {"300 K": [0.052, 0.52, 5.0, 39], "600 K": [0.048, 0.47, 4.6, 36], "900 K": [0.041, 0.41, 3.9, 31]}, "second": {"300 K": [0.039, 0.39, 3.7, 30], "600 K": [0.036, 0.35, 3.4, 27], "900 K": [0.031, 0.31, 3.0, 24]}, "third": {"300 K": [0.017, 0.17, 1.6, 21], "600 K": [0.017, 0.17, 1.7, 19], "900 K": [0.017, 0.17, 1.7, 17]}}, "fermi_level_above_the_conduction_band_bottom_eV": {"300 K": [-0.08, -0.01, 0.08, 0.28], "600 K": [-0.21, -0.09, 0.04, 0.26], "900 K": [-0.39, -0.21, -0.02, 0.22]}, "conductivity_mass_in_electron_masses": {"300 K": [0.78, 0.78, 0.82, 0.95], "600 K": [0.84, 0.84, 0.87, 1.0], "900 K": [0.95, 0.95, 0.98, 1.2]}, "seebeck_mass_in_electron_masses": {"300 K": [0.85, 0.85, 0.94, 1.9], "600 K": [1.1, 1.1, 1.2, 1.8], "900 K": [1.4, 1.4, 1.4, 1.7]}, "highest_power_factor_over_relaxation_time_1e10_W_per_m_K2_s": {"300 K": 9.6, "600 K": 28, "900 K": 42}, "doping_at_that_power_factor_per_cm3": {"300 K": 8e+20, "600 K": 8e+20, "900 K": 8e+20}, "seebeck_coefficient_at_that_power_factor_microvolt_per_K": {"300 K": -62, "600 K": -110, "900 K": -148}, "with_a_coefficient_of_at_least_100_microvolt_per_K": {"highest_power_factor_over_relaxation_time_1e10_W_per_m_K2_s": {"300 K": 5.0}, "doping_at_that_power_factor_per_cm3": {"300 K": 1e+20}, "seebeck_coefficient_at_that_power_factor_microvolt_per_K": {"300 K": -101}}, "gap_of_these_bands_eV": 4.02}, "ground_state": {"method": "r²SCAN", "program": "dft", "energy_above_hull_meV_per_atom": 30, "magnetic_order": "none"}, "notes_on_the_results": {"notes": ["The bands are r²SCAN's, corrected by a fit to HSE06's own levels at 55 k-points. Near the edges the fit misses a point that is left out of it by about 2 meV, on average.", "The bands have a gap of 4.02 eV, against a gap of 3.03 eV in r²SCAN with spin–orbit coupling.", "Within 0.3 eV of their bottom, the conduction bands have minima at the zone-boundary point k = (1, 0, 0) (one valley) and at the zone-boundary point k = (0.5, 0.5, −0.5) (2 valleys, 0.16 eV higher). Here k is in the reciprocal axes of the conventional cell. Valleys with a barrier of under 15 meV between them count as one.", "The highest power factor is sought among the dopings of 10¹⁷ to 10²¹ per cm³ that give the coefficient the carriers' own sign, and leave the Fermi level within 0.5 eV of the gap. At 300 K its coefficient is under 100 μV/K in size, so the carriers' own conduction of heat would leave a poor thermoelectric.", "The remaining notes are on the crystal's structure and ground state.", "The crystal lies 30 meV per atom above another structure of this formula, one built by analogy with a form of Sr₃WO₆, in space group P1."]}, "run_times": {"this_property": ["r²SCAN+SOC single point with band energies, 4 runs (10 atoms, 48 k-points): from 7 s (bands at 10 k-points) to 22 s (bands at 140 k-points) on 16 vCPUs (AMD EPYC), summing to 56 s.", "Gaussian-process model of a hybrid's correction to the bands, 3 runs: 1 to 2 s each on 4 vCPUs (Intel Xeon), summing to 4 s.", "HSE06+SOC single point with band energies, 2 runs (10 atoms, 3×3×3 k-mesh, light settings): 61 s (bands at 25 k-points) and 61 s (bands at 20 k-points) on 16 vCPUs (AMD EPYC).", "BoltzTraP2, band interpolation and Boltzmann transport (10 atoms, 12 bands, 190 irreducible k-points): 7 s on 4 vCPUs (Intel Xeon).", "BoltzTraP2, band interpolation and search for valleys (10 atoms, 12 bands, 190 irreducible k-points): 3 s on 4 vCPUs (Intel Xeon).", "Together these used 48 vCPU-minutes."]}}